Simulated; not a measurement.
{"formula": "Ti3VIn2C2", "space_group": "P3m1", "property": "Bader charges", "method": {"name": "r²SCAN, with Bader's analysis of the density", "program": "our DFT code", "known_error": "In our tests on over 100 crystals, our DFT code's and VASP's mean charges of an element differed by 0.01 e in the median, and by about 0.3 e at most, in perchlorates, where our DFT code's match a calculation with all the electrons."}, "notes": ["Sites are numbered by element in the order of the structure's list, and are given only where an element's atoms differ by 0.05 e or more.", "A Bader charge is not an oxidation state: in a salt it's usually smaller, and in an alloy it also counts how the atoms share the space.", "Our own script averages the atoms' charges, and gives any maximum of the density on a bond between two like atoms of a non-metal or metalloid to those atoms.", "Electrons between the atoms, as in an electride, count as an atom's unless the density has a maximum there.", "The remaining notes are on the crystal's structure and ground state.", "r²SCAN can give a metal moments that are too large, or that the real one lacks, and can choose the wrong order."], "structure": {"cell": {"a": 3.107, "c": 13.953}, "sites": [["Ti", "1a", 0, 0, 0], ["Ti", "1a", 0, 0, 0.3481], ["Ti", "1b", "1/3", "2/3", 0.5082], ["V", "1b", "1/3", "2/3", 0.8485], ["In", "1a", 0, 0, 0.682], ["In", "1b", "1/3", "2/3", 0.1742], ["C", "1c", "2/3", "1/3", 0.4279], ["C", "1c", "2/3", "1/3", 0.9207]], "relaxed_in": "r²SCAN", "starting_structure": "a calculated one from the Open Quantum Materials Database"}, "values": {"mean_charges_e": {"Ti": 1.47, "V": 1.2, "In": -0.75, "C": -2.06}, "charges_of_unlike_sites_e": {"In1": -0.68, "In2": -0.82, "C1": -2.12, "C2": -2.0}, "mean_basin_volumes_Å3": {"Ti": 10.1, "V": 10.4, "In": 24.9, "C": 13.1}}, "ground_state": {"method": "r²SCAN", "program": "our DFT code", "energy_above_hull_meV_per_atom": 2, "magnetic_order": "antiferromagnetic"}, "run_times": {"this_property": ["Our DFT code, r²SCAN single point with Bader charges (32 atoms, 256 k-points, spin-polarised): 6.3 min on 16 vCPUs (AMD EPYC)."]}}